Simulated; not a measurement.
{"formula": "CaAg4F6", "space_group": "P1", "property": "relaxed structure and formation energy", "method": {"name": "r²SCAN", "program": "dft", "known_error": "On oxides and halides in our tests, it missed measured formation enthalpies by 0.07 eV per atom and volumes by 1% on average. Its competing phases and elements may have used any of our builds. Put on one zero, their energies agreed within 0.13 meV per atom in nine of ten, but about one magnetic run in fifty ended in another state."}, "notes": ["DFT took every step of the relaxation. No distortion of lower symmetry was looked for, except any that an order of spins or orbitals brings, so the crystal may be unstable against one.", "The hull is built from a list of measured and predicted phases of these elements, in the same method. Most of those were relaxed by a learned potential and then loosely by DFT, which in a few left the potential's cell as it was.", "In our tests the cohesive energies of 22 transition metals missed by 0.4 eV per atom on average, and a compound carries its elements' errors in proportion.", "A label such as Ag1 counts that element's sites, in the structure's order.", "The formation energy is relative to fcc Ag, fcc Ca and F₂ molecules.", "Our list of phases has no other structure of this formula, so none was compared.", "r²SCAN puts Cu's and Ag's filled d levels too high, so such a compound's gap is typically 1 to 2 eV too narrow, and can close."], "caution": "Some of these results are doubtful; see the notes after them.", "values": {"formation_energy_eV_per_atom": -1.948, "energy_above_hull_meV_per_atom": 52, "cohesive_energy_eV_per_atom": 3.66, "band_gap_eV": 1.11, "gap_is_direct": false, "least_direct_gap_eV": 1.23, "density_g_per_cm3": 6.16, "volume_Å3_per_atom": 14.36, "magnetic_order": "none", "dimensions_of_bonding": 3, "is_polar": true, "nearest_neighbours_Å": {"Ag–F": 2.2, "Ca–F": 2.26}, "neighbours": {"Ag1": "5 F at 2.20 to 2.70 Å and 3 Ag (1 at 2.92, 1 at 2.94 and 1 at 3.01 Å) [1 more F at 3.20 Å]", "Ag2": "7 F at 2.39 to 2.65 Å and 4 Ag at 2.92 to 3.25 Å", "Ag3": "6 F at 2.33 to 2.77 Å and 3 Ag (1 at 2.92, 1 at 3.06 and 1 at 3.15 Å) [distorted AgF₆ trigonal prism]", "Ag4": "5 F at 2.33 to 2.55 Å and 4 Ag at 2.92 to 3.06 Å", "Ca": "7 F at 2.26 to 2.34 Å", "F1": "2 Ca at 2.26 and 2.27 Å and 2 Ag at 2.33 and 2.57 Å", "F2": "6 Ag at 2.37 to 2.45 Å", "F3 and F5": "1 Ca at 2.32 to 2.34 Å and 4 Ag at 2.34 to 2.65 Å", "F4": "3 Ag (1 at 2.20, 1 at 2.33 and 1 at 2.56 Å) and 1 Ca at 2.29 Å", "F6": "2 Ca at 2.33 and 2.34 Å and 4 Ag at 2.44 to 2.77 Å"}, "shortest_distances_of_other_pairs_Å": {"Ca–Ca": 3.44, "Ag–Ca": 3.53}, "lowest_mixture_of_other_formulas": [{"formula": "AgF", "space_group": "P6_3/mmc", "share_of_atoms": 0.727, "formation_energy_eV_per_atom": -1.159, "structure_is_from": "our own calculations"}, {"formula": "CaF2", "space_group": "Fm-3m", "share_of_atoms": 0.273, "formation_energy_eV_per_atom": -4.245, "structure_is_from": "the Materials Project"}], "energy_above_that_mixture_meV_per_atom": 52}, "structure": {"cell": {"a": 3.437, "b": 6.645, "c": 7.071, "alpha": 94.15, "beta": 100.74, "gamma": 92.84}, "sites": [["Ag", "1a", 0, 0, 0], ["Ag", "1a", -0.1061, 0.3175, 0.67], ["Ag", "1a", 0.5626, 0.6066, 0.9673], ["Ag", "1a", 0.6394, 0.2778, 0.2509], ["Ca", "1a", 0.3336, 0.808, 0.514], ["F", "1a", -0.1791, 0.0037, 0.4287], ["F", "1a", 0.0619, 0.3574, 1.0188], ["F", "1a", 0.4541, 0.0646, 0.7659], ["F", "1a", 0.2067, 0.7574, 0.1833], ["F", "1a", 0.2684, 0.4583, 0.4538], ["F", "1a", 0.9, 0.7034, 0.7103]], "relaxed_in": "r²SCAN", "before_relaxation": {"source": "a calculated one from the Alexandria database", "space_group": "P1", "cell": {"a": 4.538, "b": 4.832, "c": 7.997, "alpha": 90.16, "beta": 96.92, "gamma": 91.63}, "sites": [["Ag", "1a", 0, 0, 0], ["Ag", "1a", 0.0389, 0.4299, 0.5605], ["Ag", "1a", 0.4251, 0.7742, 0.7906], ["Ag", "1a", 0.6959, 0.4894, 0.0807], ["Ca", "1a", 0.5575, 0.9895, 0.3983], ["F", "1a", 0.0474, 0.0255, 0.3362], ["F", "1a", 0.1468, 0.4938, 0.9592], ["F", "1a", 0.4447, 0.198, 0.6475], ["F", "1a", 0.5134, 0.9985, 0.1048], ["F", "1a", 0.585, 0.5, 0.3592], ["F", "1a", 0.845, 0.8273, 0.6507]]}}, "notes_on_the_results": {"notes": ["The crystal's relaxation moved far from the starting structure.", "Through its 5 to 7 F, each Ag shares faces with 1 to 2 Ag, edges with 2 to 5 Ag and 0 to 4 Ca, and corners with 4 to 9 Ag and 0 to 4 Ca. Through its 7 F, Ca shares edges with 7 Ag and 2 Ca, and corners with 9 Ag.", "Started from a learned potential's guess instead, DFT relaxes the crystal into another form, which isn't clearly lower.", "The AgF in the mixture lies 20 meV per atom below a measured form, which is in space group Fm-3m (COD 9008598).", "No lower state came from starting with parallel or opposed spins.", "The band gap is indirect, from the zone-boundary point k = (0, 0, 0.5) to Γ. The least direct gap lies at Γ. Here k is in the reciprocal axes of the conventional cell."]}, "run_times": {"relaxation_and_ground_state": ["The learned potential PET-MAD, first guess at the structure, which DFT may not use (11 atoms): 13 s on 4 vCPUs (Intel Xeon).", "r²SCAN single point, 9 runs: from 9 s (11 atoms, 72 k-points, light settings) to 30 s (11 atoms, 72 k-points, spin-polarised) on 4 vCPUs (AMD EPYC), summing to 2.9 min.", "r²SCAN single point (11 atoms, 264 k-points): 17 s on 16 vCPUs (AMD EPYC).", "r²SCAN relaxation, 5 runs (11 atoms): from 8 s (72 k-points, 2 steps) to 31 s (72 k-points, 15 steps) on 16 vCPUs (AMD EPYC), summing to 90 s.", "r²SCAN single point with band energies (11 atoms, 72 k-points, bands at 224 k-points): 13 s on 16 vCPUs (AMD EPYC).", "r²SCAN single point with band energies, 2 runs (11 atoms, 72 k-points): 17 s (bands at 15 k-points) and 18 s (bands at 29 k-points) on 4 vCPUs (AMD EPYC).", "Together these used 47 vCPU-minutes."]}}